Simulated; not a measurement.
{"formula": "ZnAl2Se4", "space_group": "I-4", "property": "thermal expansion", "method": {"name": "the quasi-harmonic approximation to first order (Grüneisen's relation), by finite displacements in r²SCAN", "program": "The DFT code for the forces and stresses, with our own scripts for the phonons and their sums", "known_error": "In our test of r²SCAN on 31 insulators without moments, mostly simple and all bonded in three dimensions, the mean coefficient near 300 K was typically 9% from the measured one, and nine in ten were within 20%, while the seven whose axes were compared, all uniaxial, were typically 1 × 10⁻⁶/K off along an axis and 4 at worst, which a crystal that expands more may exceed."}, "notes": ["The phonons are frozen waves at 3 special wavevectors, in supercells of up to 28 atoms, with the crystal pulled and pushed by up to 0.8%.", "The modes and the stiffness are kept as at 0 K, so above 300 K a real crystal's coefficient usually rises further than these do.", "The full quasi-harmonic approximation, which lets the crystal soften as it swells and here, as a simplification, takes each frequency as a straight line in the strain, tends to overshoot in insulators.", "The listed modes are at the volume of 0 K, and their Grüneisen parameters are for pressure from all sides. A single mode's is less sure than a group's, above all at a low frequency.", "Left out are defects, melting and other changes of phase, and any anharmonicity beyond the modes' shift with strain.", "A mean coefficient is over the directions, and at one temperature unless a range is named. The bulk moduli are Reuss's bound. Those at 0 and 300 K are the static lattice's at those temperatures' volumes, so they have only the softening that comes from swelling. The modes are grouped by frequency, and their Grüneisen parameters are weighted by heat capacity. Those, the thermal pressures and any compliances are at the volume of 0 K with zero-point motion, and the mean coefficient is the thermal pressure over three times the modulus there.", "Wavevectors q are in the reciprocal axes of the conventional cell.", "The remaining notes are on the crystal's structure and ground state.", "The gap in r²SCAN is typically 20 to 30% too narrow, by our tests."], "caution": "The crystal's structure or ground state is in some doubt; see the notes after the results.", "structure": {"cell": {"a": 5.571, "c": 10.909}, "sites": [["Zn", "2a", 0, 0, 0], ["Al", "2b", 0, 0, 0.5], ["Al", "2c", 0, 0.5, 0.25], ["Se", "8g", 0.2385, 0.2511, 0.6313]], "relaxed_in": "r²SCAN", "starting_structure": "a measured one from the Crystallography Open Database"}, "values": {"mean_linear_expansion_at_300_K_1e-6_per_K": 8.0, "expansion_by_axis_at_300_K_1e-6_per_K": {"a": 8.9, "b": 8.9, "c": 6.3}, "thermal_pressure_by_axis_at_300_K_MPa_per_K": {"a": 1.1, "b": 1.1, "c": 1.1}, "compliances_at_0_K_per_TPa": {"S11 + S12": 16.3, "S13": -8.11, "S33": 22.5}, "mean_linear_expansion_by_temperature_1e-6_per_K": {"100 K": 4.5, "200 K": 7.1, "300 K": 8.0, "400 K": 8.4, "500 K": 8.6, "700 K": 8.7, "1000 K": 8.8, "1300 K": 8.9}, "mean_linear_expansion_from_300_to_1000_K_1e-6_per_K": 8.6, "fully_quasi_harmonic_expansion_at_300_K_1e-6_per_K": 8.2, "mean_gruneisen_parameter_at_300_K": 0.68, "mean_frequency_by_third_of_the_modes_cm-1": {"lowest": 80, "middle": 169, "highest": 338}, "gruneisen_parameter_by_third_of_the_modes": {"lowest": 0.4, "middle": 0.9, "highest": 0.8}, "part_of_mean_expansion_by_third_of_the_modes_1e-6_per_K": {"lowest": 1.6, "middle": 3.6, "highest": 2.8}, "thermal_pressure_at_300_K_MPa_per_K": 1.1, "zero_point_swelling_percent_of_volume": 0.42, "volume_at_300_K_Å3_per_atom": 24.4, "density_at_300_K_g_per_cm3": 4.23, "static_bulk_modulus_GPa": 45, "bulk_modulus_at_0_K_GPa": 44, "bulk_modulus_at_300_K_GPa": 43, "heat_capacity_at_constant_pressure_at_300_K_J_per_K_mol_atoms": 22.9, "specific_heat_at_300_K_J_per_g_K": 0.368, "calculated_wavevectors": [{"at": "q = (1/4, 1/4, 1/2)", "percent_of_zone": 50.0, "modes_as_cm-1_and_gruneisen_parameter": [[48, 0.2], [52, 0.1], [78, 0.3], [81, 0.3], [89, 0.5], [101, 0.6], [109, 0.4], [116, 0.3], [137, 0.3], [154, 1.0], [179, 1.03], [190, 1.15], [199, 1.07], [209, 1.32], [214, 1.07], [324, 0.7], [337, 0.92], [353, 0.67], [366, 0.86], [378, 0.69], [394, 0.67]]}, {"at": "q = (1/4, 1/4, 0)", "percent_of_zone": 25.0, "modes_as_cm-1_and_gruneisen_parameter": [[40, 0.2], [58, 0.9], [71, 1.5], [80, 0.4], [86, -0.1], [95, 0.2], [111, 0.3], [122, 0.2], [140, 0.3], [148, 1.2], [183, 0.93], [191, 1.29], [203, 1.16], [211, 0.94], [212, 1.16], [321, 0.63], [340, 0.91], [350, 0.83], [363, 0.81], [373, 0.73], [394, 0.66]]}, {"at": "q = (1/4, 1/4, 1)", "percent_of_zone": 25.0, "modes_as_cm-1_and_gruneisen_parameter": [[63, 0.5], [65, 0.4], [75, 0.4], [82, 0.3], [92, 0.5], [99, 0.2], [103, 0.2], [111, 0.5], [134, 0.3], [164, 1.1], [177, 1.15], [182, 0.85], [196, 1.29], [210, 1.31], [213, 1.15], [324, 0.77], [335, 0.94], [358, 0.52], [369, 0.9], [384, 0.67], [391, 0.66]]}]}, "measured": ["Measured: bulk modulus 43.7 GPa (defect chalcopyrite, second-order Birch-Murnaghan fit, high-pressure X-ray diffraction).", "Measured: density 4.37 g/cm³ (direct experimental density, not x-ray).", "Measured: density 4.37 g/cm³ (chalcopyrite type).", "Measured: volume 23.58 Å³/atom (diffraction)."], "ground_state": {"method": "r²SCAN", "program": "dft", "energy_above_hull_meV_per_atom": 0, "magnetic_order": "none"}, "notes_on_the_results": {"notes": ["As a check, a set that samples the zone more coarsely (3 special wavevectors, in supercells of up to 14 atoms) gives a mean coefficient of 8.0 × 10⁻⁶/K and a mean Grüneisen parameter of 0.68, both at 300 K. Along an axis the two sets' coefficients differ by up to 0.1 × 10⁻⁶/K. Both sets were chosen by the learned potentials PET-OMAD and PET-MAD, which give 9.0 and 8.1 × 10⁻⁶/K for the mean coefficient at 300 K, on structures that the potentials relaxed and DFT didn't.", "In the coarser set of wavevectors, the Grüneisen parameters of the groups of modes differ by up to 0.02, and their mean frequencies by up to 2%.", "Modes with a negative Grüneisen parameter cancel under 1% of what the rest adds to the mean coefficient. In the coarser set that share is 2%.", "In DFT the crystal has no imaginary mode at the wavevectors that were calculated for these numbers, near the volume that zero-point motion gives it. It is stable throughout the zone in the learned potentials PET-OMAD, PET-MAD and PET-OMat, on structures that the potentials relaxed and DFT didn't.", "A separate calculation of its harmonic spectrum, by frozen waves, found no imaginary mode at its own wavevectors.", "The remaining notes are on the crystal's structure and ground state.", "Only estimates put some other structures of this formula higher, so one may still be lower. They rest partly on a stored DFT result in the DFT code's r²SCAN+rVV10, shifted by a fit to the scale of the DFT code's r²SCAN, and partly on a structure that a learned potential relaxed, and DFT didn't."]}, "run_times": {"this_property": ["The learned potential PET-OMAD, relaxation, and quasi-harmonic phonons in supercells (7-atom unit cell): 92 s on 4 vCPUs (AMD EPYC).", "The learned potential PET-MAD, relaxation, and quasi-harmonic phonons in supercells (7-atom unit cell): 1.8 min on 4 vCPUs (AMD EPYC).", "The learned potential PET-OMat, relaxation, and quasi-harmonic phonons in supercells (7-atom unit cell): 80 s on 4 vCPUs (AMD EPYC).", "r²SCAN single point (7 atoms, 128 k-points): 13 s on 4 vCPUs (AMD EPYC).", "r²SCAN single point, 167 runs: from 7 s (7 atoms, 128 k-points) to 62 s (14 atoms, 60 k-points) on 4 vCPUs, summing to 83 min.", "r²SCAN single point, 172 runs (28 atoms, 24 k-points): 14 to 32 s each on 16 vCPUs, summing to 57 min.", "Together these used 21 vCPU-hours."]}}